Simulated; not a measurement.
{"step": "N2O* → NO* + N*", "covered_by": "CH2CHCH2*, 3 in the cell, or 2.9 a nm²", "face": "Ir(111)", "about": "Part of a network of reactions for the thermal atomic layer deposition of Ir on itself. The slab was cut from the crystal at rev-vdW-DF2's lattice (a = 3.859 Å), and is 11.1 Å thick, with its lowest 67% of atoms held. In rev-vdW-DF2's tests of this slab with Cl, CO and an adatom, a finer k-mesh than the energies' moved an energy of adsorption by up to 0.02 eV (1.0%), a wider cell (where the site was the same) by 0.05 eV (2.3%), and more held layers by 0.06 eV (2.9%), where the percentages are of those energies' mean size.", "method": "Plane-wave PAW DFT in our DFT code. rev-vdW-DF2 made the structures and vibrations, from starts that learned potentials proposed, and r²SCAN+rVV10, optB88-vdW and RPBE are single points on those structures. optB88-vdW is close kin to rev-vdW-DF2, so their agreement shows little. RPBE has no dispersion, so it binds large fragments too weakly, to the slab and to each other. A star marks what is adsorbed. Energies are electronic, with no zero-point energy unless they say so. PET-MAD ran with D3 dispersion. The slab is Ir96, with its lowest 64 atoms held, in a cell of 1.03 nm² by 27.5 Å, with a dipole correction. Its k-mesh is 2×2 shifted for structures and 3×3 shifted for energies, which are extrapolated from a Gaussian smearing of 0.2 eV. Each energy had a search for lower electronic states. rev-vdW-DF2's also tested for a magnet, and the other methods have spin only where it found one. In a bond or a structure the slab's atoms are marked (s) and the layer's (l), and z is from the slab's highest atom under the layer alone. Atoms count as bonded within 1.22 times the sum of their covalent radii plus 0.1 Å, and hollows of different stacking aren't told apart. Wavenumbers are with the slab held still, so by the reduced mass the stretch of a bond to one of its atoms is too low, by up to about half where that atom is much the lighter. The layer is held still too, so the stretch of a heavy atom's bond to one of its light atoms can be several times too low. The layer's copies are spectators, and whatever the equation names is added to them. Every structure has that same count, which stay whole on the slab but are arranged anew, and its energy is taken against the layer alone, as its own search arranged it, which needn't be the lowest way. What is added can squeeze the spectators into the rest of a small cell, which can cost more than on a wide face at this coverage. Only a metal atom that is added, bare or in a complex, may bond to spectators, and not if one of its ligands is their like. Any other bond to one counts as another species, and so as another step. Whether such a layer would form, or last at a process's temperature, isn't tested here. Each reactant and product is at its lowest found, in a cell of its own with the whole layer. But N2O* was sought by landing the free molecule, so a lower form may lie behind a barrier. A path may pass through such a form, and the values still count from the given one.", "the_layer_alone_in_rev-vdW-DF2": {"copies_by_their_bonds": {"C to 1 Ir (×3)": 3}}, "search": "The learned potential PET-MAD began 18 scans and 40 guesses with the bonds half made, tried tops in 64 further arrangements of the spectators, and refined the lowest. Another search began from a low pose of N2O* that DFT had relaxed, and DFT also tried pulling that apart. DFT tried only the lowest few paths, and a lower one may exist. Moves between sites, of the spectators too, are taken to be faster than the step.", "known_errors": ["Against 15 barriers of small molecules on Ru, Rh, Ir and NiAl, derived from measurements (three are those of functionals that match molecular beams, one of them RPBE), the mean absolute error was 0.41 eV (46% of the mean size) in rev-vdW-DF2, 0.50 (55%) in r²SCAN+rVV10, 0.35 (39%) in optB88-vdW and 0.16 (18%) in RPBE. On average rev-vdW-DF2 put the 7 from the gas 0.56 eV (77%) too low, the 5 splittings on the surface 0.29 eV (31%) too low and the 3 recombinations 0.28 eV (22%) too high. In rev-vdW-DF2, 29 differences between them of over 0.2 eV (0.87 on average) were 58% off, and 86% had the right sign. So rev-vdW-DF2 missed our pass mark (0.2 eV and 25%, with differences under 50% off and 85% right in sign). RPBE met it. Trends between faces are barely tested. No measured case had a halogen, a precursor or a large ligand, or was on Mo or a silicide.", "That check is of clean faces. Among spectators only two values were checked, water's binding among O on Ru and CO's barrier to burning among O on Rh (with 0.44 of a layer, against the measured 0.5), and the mean absolute error was 0.18 eV (20% of the mean size) in rev-vdW-DF2, 0.33 (37%) in r²SCAN+rVV10, 0.18 (21%) in optB88-vdW and 0.27 (30%) in RPBE. These are too few for a pass.", "A lower arrangement may exist. A fragment that is no step's reactant has seldom had such a start.", "Of 161 random states and tops on covered faces, a search twice as long from another seed found one lower by over 0.1 eV for 29 (18%), by 1.12 eV at most, and only a higher one for 25. It found one for 1 of the 2 that had none.", "In 14 random cases with no spin in the narrower cells, VASP's r²SCAN+rVV10 gave the saddles' heights over their two ends within 0.008 eV of this program's on average (1.0% of their mean size), and 0.04 eV at worst."], "outcome": "The top is a saddle that was converged on DFT's forces, with a negative curvature along its mode. DFT relaxations from its two sides gave the structures before and after it. Those could stop at 0.05 eV/Å, so either may be a shelf and no true minimum.", "top_above_the_reactants_eV": {"covered": {"rev-vdW-DF2": 0.76, "r²SCAN+rVV10": 0.77, "optB88-vdW": 0.84, "RPBE": 0.87, "range": "0.11 eV, 14% of their mean size (0.08 eV without RPBE)"}, "clean": {"rev-vdW-DF2": 0.31, "r²SCAN+rVV10": 0.38, "optB88-vdW": 0.37, "RPBE": 0.33}}, "top_above_the_free_molecule_eV": {"covered": {"rev-vdW-DF2": -0.22, "r²SCAN+rVV10": -0.45, "optB88-vdW": -0.15, "RPBE": 1.14, "range": "1.59 eV, 324% of their mean size (0.30 eV without RPBE)", "signs": "differ, but only by RPBE's"}, "clean": {"rev-vdW-DF2": -0.25, "r²SCAN+rVV10": -0.36, "optB88-vdW": -0.22, "RPBE": 0.59}}, "top_above_the_products_eV": {"covered": {"rev-vdW-DF2": 1.91, "r²SCAN+rVV10": 1.95, "optB88-vdW": 1.88, "RPBE": 1.92, "range": "0.07 eV, 4% of their mean size (0.07 eV without RPBE)"}, "clean": {"rev-vdW-DF2": 1.67, "r²SCAN+rVV10": 1.81, "optB88-vdW": 1.61, "RPBE": 1.5}}, "reaction_energy_eV": {"covered": {"rev-vdW-DF2": -1.15, "r²SCAN+rVV10": -1.18, "optB88-vdW": -1.04, "RPBE": -1.05, "range": "0.14 eV, 13% of their mean size (0.14 eV without RPBE)", "signs": "agree"}, "clean": {"rev-vdW-DF2": -1.36, "r²SCAN+rVV10": -1.42, "optB88-vdW": -1.24, "RPBE": -1.17}}, "rise_of_the_top_from_the_clean_face_eV": {"rev-vdW-DF2": 0.03, "r²SCAN+rVV10": -0.09, "optB88-vdW": 0.06, "RPBE": 0.55, "range": "0.64 eV, 351% of their mean size (0.15 eV without RPBE)", "signs": "differ"}, "entrance": "PET-MAD pressed the molecule through the layer onto the slab and lifted it off in several ways, and DFT relaxed only the highest point of the lowest one or two, with the height of its centre held and springs that keep its bonds from stretching far, which can raise it. A point whose layer then moved by over 0.8 Å is passed over, so the easiest way in may be lower. It lay 2.0 Å from the slab, and at -0.11 eV against the free molecule in rev-vdW-DF2. So no clear barrier over the gas was seen, but the potential may hide one further in. The layer moved by up to 0.6 Å in that relaxation, so a point further in may lie higher.", "rates": {"about": "By transition-state theory, at kT/h over the highest in free energy of the top and the two sides, with no tunnelling, diffusion or count of equivalent paths. Where two fragments meet, a constant is per site, and is to be multiplied by both coverages. The adsorbate's atoms vibrate harmonically on a rigid slab, with imaginary modes and those under 50 cm⁻¹ raised to that, which understates the entropy of what is loosely bound. They leave out the layer's own vibrations and the entropy of its arrangements.", "°C": [200, 300, 400], "forward": {"rev-vdW-DF2_zero_point_change_to_the_top_eV": -0.04, "rev-vdW-DF2_prefactor_over_the_top_at_300_°C_per_s": "3.3e+12", "log10_rate_constant_per_s": {"rev-vdW-DF2": [4.9, 6.2, 7.2], "r²SCAN+rVV10": [4.7, 6.1, 7.1], "optB88-vdW": [4.0, 5.5, 6.6], "RPBE": [3.7, 5.3, 6.4], "range": [1.2, 0.9, 0.8], "range_without_RPBE": [0.9, 0.7, 0.6]}}, "backward": {"rev-vdW-DF2_zero_point_change_to_the_top_eV": -0.04, "rev-vdW-DF2_prefactor_over_the_top_at_300_°C_per_s": "6.9e+12", "log10_rate_constant_per_s": {"rev-vdW-DF2": [-7.1, -3.6, -1.1], "r²SCAN+rVV10": [-7.5, -4.0, -1.4], "optB88-vdW": [-6.8, -3.3, -0.9], "RPBE": [-7.2, -3.7, -1.2], "range": [0.7, 0.7, 0.5], "range_without_RPBE": [0.7, 0.7, 0.5]}}, "from_the_gas": {"about": "Of an ideal gas that is trapped at every collision, and then either leaves or takes this step, on 15 sites a nm². It assumes a free way to where the path begins, which may be a ready hole in the layer, so the real chance may be orders of magnitude lower.", "collisions_per_site_and_s_at_10_Pa": [12000.0, 11000.0, 10000.0], "log10_chance_per_collision_if_the_way_in_is_free": {"rev-vdW-DF2": [-1.5, -1.9, -2.1], "r²SCAN+rVV10": [0.0, -0.2, -0.5], "optB88-vdW": [-2.2, -2.5, -2.6], "RPBE": [-15.9, -13.8, -12.3], "range": [15.9, 13.6, 11.8], "range_without_RPBE": [2.2, 2.3, 2.1]}}}, "in_rev-vdW-DF2": {"apart": {"N2O*": "N to 1 Ir; O to 1 Ir", "N*": "N to 3 Ir", "NO*": "N to 3 Ir"}, "along_the_path": {"before": {"eV_against_the_top_on_the_structures_mesh": -0.06, "parting_N1–N2_Å": 1.39, "bonded": "N to 3 Ir; N to 1 Ir; O to 1 Ir"}, "top": {"eV_against_the_top_on_the_structures_mesh": 0.0, "parting_N1–N2_Å": 1.63, "bonded": "N to 3 Ir; N to 1 Ir; O to 1 Ir"}, "after": {"eV_against_the_top_on_the_structures_mesh": -1.02, "parting_N1–N2_Å": 2.97, "bonded": "N to 3 Ir; N to 2 Ir; O to 1 Ir"}}, "at_the_top": {"bonds_to_the_slab_Å": {"N1–Ir(s)": [1.96, 2.08, 2.08], "N2–Ir(s)": [2.12], "O3–Ir(s)": [2.17]}, "own_bonds_Å": {"N1–N2": 1.63, "N2–O3": 1.3}, "bader_charge_e": -1.16, "bader_charges_e": {"N1": -0.63, "N2": 0.03, "O3": -0.56}, "work_function_eV": {"the_layer_alone": 4.14, "with_it": 4.4}, "wavenumbers_cm-1": "294i 200 225 315 386 474 538 652 1019", "to_the_nearest_spectators_Å": ["N2–H(l) 2.31", "O3–H(l) 2.39", "O3–H(l) 2.39"], "structure_Å": "N1 0.00 0.00 1.04; N2 0.95 -1.07 1.81; O3 0.37 -2.23 1.83; Ir(s) -1.33 -0.68 -0.24; Ir(s) 1.52 -0.70 -0.19; Ir(s) 0.13 1.70 -0.16; Ir(s) 0.13 -3.03 -0.17; H(l) 3.15 -1.42 2.40; H(l) 1.19 -4.38 2.50; H(l) -1.93 -2.12 2.47"}}, "notes": ["In RPBE the reactant lies above the free molecule at this structure, so barriers and rates from that state mean little there."], "run_times": ["a search for a fragment's layers with the learned potential PET-MAD (152 atoms): 3,305 s on 16 vCPUs (AMD EPYC).", "anneals by molecular dynamics, and relaxations with a learned potential, and not DFT (120 atoms): 92 s on one shared H100.", "relaxations with a learned potential, and not DFT (120 atoms): 2 s on one shared H100.", "rev-vdW-DF2 relaxation of a slab in our DFT code, 4 runs (120 atoms): 122 to 184 s each on 16 vCPUs (AMD EPYC).", "rev-vdW-DF2 single point on a slab in our DFT code, with a search for lower electronic states, 4 runs (120 to 123 atoms): 62 to 467 s each on 16 vCPUs (AMD EPYC).", "a search for a fragment's poses with the learned potential PET-MAD (99 atoms): 608 s on 16 vCPUs (AMD EPYC).", "a search for a step's saddles with the learned potential PET-MAD, 3 runs (99 to 123 atoms): 601 to 1,632 s each on 16 vCPUs (AMD EPYC, Intel Xeon).", "a search for a fragment's poses among spectators with the learned potential PET-MAD (123 atoms): 774 s on 16 vCPUs (AMD EPYC).", "rev-vdW-DF2 search for a saddle and its ends in our DFT code, with the learned potential PET-MAD choosing the steps, 3 runs (123 atoms): 782 to 5,292 s each on 16 vCPUs (AMD EPYC, Intel Xeon).", "r²SCAN+rVV10 single point on a slab in our DFT code, with a search for lower electronic states, 2 runs (120 to 123 atoms): 256 to 332 s each on 16 vCPUs (AMD EPYC).", "optB88-vdW single point on a slab in our DFT code, with a search for lower electronic states, 2 runs (120 to 123 atoms): 81 to 113 s each on 16 vCPUs (AMD EPYC).", "RPBE single point on a slab in our DFT code, with a search for lower electronic states, 2 runs (120 to 123 atoms): 95 to 114 s each on 16 vCPUs (AMD EPYC, Intel Xeon).", "rev-vdW-DF2 force constants of an adsorbate by finite differences in our DFT code (123 atoms): 983 s on 16 vCPUs (Intel Xeon)."]}